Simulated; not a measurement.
{"formula": "V2W3Al", "space_group": "C2/m", "property": "electric field gradients and quadrupole couplings", "method": {"name": "r²SCAN", "program": "dft", "known_error": "In our tests on 74 crystals, 83 quadrupole couplings of various elements lay typically 10% from the measured ones, and within 25% four times in five, though small ones can be far off."}, "notes": ["The gradients are for atoms at rest. Vzz is the tensor's principal value of largest size. A coupling is the size of eQVzz/h, for the isotope's tabulated quadrupole moment Q (Stone, IAEA, INDC(NDS)-0833, 2021). A site's number counts its element's sites in the structure's order.", "Spin–orbit coupling is left out, which can move the gradients at and beside W. In our tests it moved some heavy elements' by next to nothing, and Bi's in Bi₂Se₃ by over half.", "We haven't compared a gradient at W1, W2 and W3 with measurement, so the known error doesn't cover it."], "caution": "Some of these results are doubtful; see the notes after them.", "values": {"sites": {"V1": {"Vzz_1e21_V_per_m2": -2.21, "asymmetry": 0.77, "isotope": "51V", "quadrupole_coupling_size_MHz": 2.78, "highest_NQR_line_MHz": 0.559}, "V2": {"Vzz_1e21_V_per_m2": -3.57, "asymmetry": 0.18, "isotope": "51V", "quadrupole_coupling_size_MHz": 4.49, "highest_NQR_line_MHz": 0.959}, "W1": {"Vzz_1e21_V_per_m2": 6.46, "asymmetry": 0.08}, "W2": {"Vzz_1e21_V_per_m2": 10.2, "asymmetry": 0.28}, "W3": {"Vzz_1e21_V_per_m2": 12.5, "asymmetry": 0.71}, "Al": {"Vzz_1e21_V_per_m2": 0.77, "asymmetry": 0.91, "Vzz_axis": "at 12° to its shortest bond (to W)", "isotope": "27Al", "quadrupole_coupling_size_MHz": 2.75, "highest_NQR_line_MHz": 0.737}}}, "structure": {"cell": {"a": 13.088, "b": 4.395, "c": 7.597, "beta": 125.14}, "sites": [["V", "4i", 0.0357, 0, 0.2029], ["V", "4i", 0.207, 0, 0.0331], ["W", "4i", 0.1232, 0, 0.6266], ["W", "4i", 0.2871, 0, 0.4457], ["W", "4i", 0.4587, 0, 0.2864], ["Al", "4i", 0.3728, 0, 0.8685]], "relaxed_in": "r²SCAN", "starting_structure": "a calculated one from the Alexandria database"}, "ground_state": {"method": "r²SCAN", "program": "dft", "energy_above_hull_meV_per_atom": 100, "magnetic_order": "none"}, "notes_on_the_results": {"notes": ["By Löwdin's projections, Al's p orbital along the axis of Vzz holds 0.84 electrons, and the two across it 0.93 each on average. These counts move charge from anions to cations, so they compare only between sites with like neighbours, and to about 0.03 electron. In our tests an imbalance of under 0.2 electron followed the gradient poorly.", "At V1, V2, W1, W2 and W3, a coarser mesh of k-points may change the gradient by up to a quarter, or by 0.04 × 10²¹ V/m² where it is small.", "Where the asymmetry is near 1, Vzz's sign and axis say little."]}, "run_times": {"this_property": ["r²SCAN single point with electric field gradients, 2 runs (12 atoms): 27 s (540 k-points) and 56 s (1,080 k-points) on 16 vCPUs (Intel Xeon).", "r²SCAN single point (12 atoms, 540 k-points): 24 s on 16 vCPUs (Intel Xeon).", "Together these used 29 vCPU-minutes."]}}